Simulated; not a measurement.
{"formula": "C16H8Br6IS12", "space_group": "P-1", "property": "Bader charges", "method": {"name": "r²SCAN+rVV10, with Bader's analysis of the density", "program": "our DFT code", "known_error": "In our tests on over 100 crystals, our DFT code's and VASP's mean charges of an element differed by 0.01 e in the median, and by about 0.3 e at most, in perchlorates, where our DFT code's match a calculation with all the electrons."}, "notes": ["Sites are numbered by element in the order of the structure's list, and are given only where an element's atoms differ by 0.05 e or more.", "A Bader charge is not an oxidation state: in a salt it's usually smaller, and in an alloy it also counts how the atoms share the space.", "Our own script averages the atoms' charges, and gives any maximum of the density on a bond between two like atoms of a non-metal or metalloid to those atoms.", "Electrons between the atoms, as in an electride, count as an atom's unless the density has a maximum there.", "The values leave out spin–orbit coupling."], "structure": {"cell": {"a": 6.639, "b": 7.326, "c": 15.675, "alpha": 95.15, "beta": 98.36, "gamma": 103.97}, "sites": [["C", "2i", 0.0862, 0.5558, 0.3045], ["C", "2i", 0.0927, 0.5071, 0.114], ["C", "2i", 0.116, 0.5962, 0.8642], ["C", "2i", 0.2705, 0.0969, 0.3343], ["C", "2i", 0.2752, 0.5479, 0.2823], ["C", "2i", 0.3609, 0.695, 0.4437], ["C", "2i", 0.457, 0.0907, 0.312], ["C", "2i", 0.4595, 0.7718, 0.5262], ["H", "2i", 0.1068, 0.45, 0.049], ["H", "2i", 0.1111, 0.6599, 0.1171], ["H", "2i", 0.1311, 0.7481, 0.8677], ["H", "2i", 0.247, 0.5723, 0.909], ["S", "2i", 0.0901, 0.6525, 0.411], ["S", "2i", 0.1629, 0.5101, 0.7586], ["S", "2i", 0.2682, 0.1822, 0.4413], ["S", "2i", 0.3181, 0.4633, 0.1813], ["S", "2i", 0.3217, 0.8324, 0.6063], ["S", "2i", 0.4976, 0.6384, 0.363], ["I", "1a", 0, 0, 0], ["Br", "2i", 0.0106, 0.013, 0.2613], ["Br", "2i", 0.3588, 0.2277, 0.9641], ["Br", "2i", 0.4936, 0.9949, 0.2025]], "relaxed_in": "r²SCAN+rVV10", "starting_structure": "a measured one from the Crystallography Open Database"}, "values": {"mean_charges_e": {"C": -0.22, "H": 0.09, "S": 0.28, "I": 0.16, "Br": -0.11}, "charges_of_unlike_sites_e": {"C1": -0.32, "C2": -0.09, "C3": -0.1, "C4": -0.18, "C5": -0.3, "C6": -0.31, "C7": -0.17, "C8": -0.3, "S1": 0.29, "S2": 0.2, "S3": 0.32, "S4": 0.22, "S5": 0.33, "S6": 0.3, "Br1": 0.06, "Br2": -0.45, "Br3": 0.08}, "mean_basin_volumes_Å3": {"C": 9.6, "H": 5.8, "S": 23.5, "I": 41.0, "Br": 33.6}}, "ground_state": {"method": "r²SCAN+rVV10", "program": "our DFT code", "energy_above_hull_meV_per_atom": 241, "magnetic_order": "none"}, "notes_on_the_results": {"notes": ["The remaining notes are on the crystal's structure and ground state.", "The ground state's Fermi level lies about 0.2 eV below a gap of about 1.0 eV, with 1 hole between them for every 43 atoms."]}, "run_times": {"this_property": ["Our DFT code, r²SCAN+rVV10 single point with Bader charges (43 atoms, 140 k-points): 1.7 min on 16 vCPUs (Intel Xeon)."]}}